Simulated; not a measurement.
{"formula": "Bi2TeO5", "space_group": "P2_1/c", "property": "electric field gradients and quadrupole couplings", "method": {"name": "r²SCAN", "program": "dft", "known_error": "In our tests on 74 crystals, 83 quadrupole couplings of various elements lay typically 10% from the measured ones, and within 25% four times in five, though small ones can be far off."}, "notes": ["The gradients are for atoms at rest. Vzz is the tensor's principal value of largest size. A coupling is the size of eQVzz/h, for the isotope's tabulated quadrupole moment Q (Stone, IAEA, INDC(NDS)-0833, 2021, and for Bi arXiv:2503.19488). A site's number counts its element's sites in the structure's order. The gradients are calculated with harder PAW data than usual, which can change the gradients at elements other than Bi by about a tenth.", "Spin–orbit coupling is left out, which can move the gradients at and beside Bi and Te. In our tests it moved some heavy elements' by next to nothing, and Bi's in Bi₂Se₃ by over half.", "The remaining notes are on the crystal's structure and ground state.", "With spin–orbit coupling a gap in r²SCAN is usually too narrow, so it needn't be nearer the real one than the gap without."], "caution": "Some of these results are doubtful; see the notes after them.", "structure": {"cell": {"a": 9.697, "b": 7.69, "c": 7.317, "beta": 100.2}, "sites": [["Bi", "4e", 0.0213, 0.0882, 0.2144], ["Bi", "4e", 0.3737, 0.1689, 0.0384], ["Te", "4e", 0.2736, 0.5936, 0.072], ["O", "4e", 0.1053, 0.6624, 0.8774], ["O", "4e", 0.1255, 0.0801, 0.9804], ["O", "4e", 0.2747, 0.1001, 0.3976], ["O", "4e", 0.3833, 0.0976, 0.7415], ["O", "4e", 0.4073, 0.7289, 0.9864]], "relaxed_in": "r²SCAN", "starting_structure": "a calculated one from the Alexandria database"}, "values": {"sites": {"Bi1": {"Vzz_1e21_V_per_m2": -45.7, "asymmetry": 0.39, "Vzz_axis": "at 21° to its shortest bond (to O)", "isotope": "209Bi", "quadrupole_coupling_size_MHz": 466, "highest_NQR_line_MHz": 76.7}, "Bi2": {"Vzz_1e21_V_per_m2": 36.6, "asymmetry": 0.87, "Vzz_axis": "towards a neighbouring O", "isotope": "209Bi", "quadrupole_coupling_size_MHz": 373, "highest_NQR_line_MHz": 58.2}, "Te": {"Vzz_1e21_V_per_m2": -41.0, "asymmetry": 0.16}, "O1": {"Vzz_1e21_V_per_m2": 6.02, "asymmetry": 0.78, "isotope": "17O", "quadrupole_coupling_size_MHz": 3.73, "highest_NQR_line_MHz": 1.02}, "O2": {"Vzz_1e21_V_per_m2": -7.38, "asymmetry": 0.4, "isotope": "17O", "quadrupole_coupling_size_MHz": 4.57, "highest_NQR_line_MHz": 1.33}, "O3": {"Vzz_1e21_V_per_m2": 9.16, "asymmetry": 0.58, "isotope": "17O", "quadrupole_coupling_size_MHz": 5.67, "highest_NQR_line_MHz": 1.61}, "O4": {"Vzz_1e21_V_per_m2": 5.76, "asymmetry": 0.91, "isotope": "17O", "quadrupole_coupling_size_MHz": 3.56, "highest_NQR_line_MHz": 0.957}, "O5": {"Vzz_1e21_V_per_m2": 13.2, "asymmetry": 0.2, "isotope": "17O", "quadrupole_coupling_size_MHz": 8.18, "highest_NQR_line_MHz": 2.43}}}, "ground_state": {"method": "r²SCAN", "program": "dft", "energy_above_hull_meV_per_atom": 111, "magnetic_order": "none"}, "notes_on_the_results": {"notes": ["By Löwdin's projections, Bi1's p orbital along the axis of Vzz holds 0.63 electrons, and the two across it 0.53 each on average; Bi2's p orbital along the axis of Vzz holds 0.50 electrons, and the two across it 0.57 each on average. These counts move charge from anions to cations, so they compare only between sites with like neighbours, and to about 0.03 electron. In our tests an imbalance of under 0.2 electron followed the gradient poorly.", "Where the asymmetry is near 1, Vzz's sign and axis say little.", "The remaining notes are on the crystal's structure and ground state.", "The crystal lies 111 meV per atom above another structure of this formula, a measured one (COD 9013141) in space group Aem2.", "The ground state's band edges weren't searched for again with spin–orbit coupling, so its gap with that may be too wide.", "Without spin–orbit coupling, a wide gap in r²SCAN of an oxide of Bi is typically within about 10% of the measured edge of absorption."]}, "run_times": {"this_property": ["r²SCAN single point with electric field gradients (32 atoms, 72 k-points, 800 eV cutoff): 46 s on 16 vCPUs (AMD EPYC).", "r²SCAN single point (32 atoms, 72 k-points): 43 s on 16 vCPUs (AMD EPYC).", "Together these used 24 vCPU-minutes."]}}